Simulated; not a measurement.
{"formula": "AcScIrO6", "space_group": "P312", "property": "electric field gradients and quadrupole couplings", "method": {"name": "r²SCAN", "program": "dft", "known_error": "These runs use the DFT code's usual PAW data, as the ground state did."}, "notes": ["The gradients are for atoms at rest. Vzz is the tensor's principal value of largest size. A coupling is the size of eQVzz/h, for the isotope's tabulated quadrupole moment Q (Stone, IAEA, INDC(NDS)-0833, 2021).", "Spin–orbit coupling is left out, which can move the gradients at and beside Ir. In our tests it moved some heavy elements' by next to nothing, and Bi's in Bi₂Se₃ by over half.", "We haven't compared a gradient at Ac with measurement, so the known error doesn't cover it.", "The gradients are those of the magnetic state, whose order, uneven filling of the orbitals or slight distortion can give a site a gradient or an asymmetry that the structure's symmetry forbids. Where it makes a site's atoms differ, the largest is given. An NQR line leaves out the hyperfine field of that order, which would split it.", "The gradient at Ir depends on how its open d shell is filled, which spin–orbit coupling, left out here, can change. In our tests on four salts of Fe with nearly degenerate d orbitals, the splittings were mostly 1.6 to 3 times too large.", "The remaining notes are on the crystal's structure and ground state.", "With spin–orbit coupling a gap in r²SCAN is usually too narrow, so it needn't be nearer the real one than the gap without.", "The magnetic orders were compared without spin–orbit coupling, which is strong on Ir, and can change which is lowest.", "r²SCAN can choose the wrong magnetic order, or give one to a crystal that really has none."], "caution": "Some of these results are doubtful; see the notes after them.", "values": {"sites": {"Sc": {"Vzz_1e21_V_per_m2": 1.5, "asymmetry": 0.04, "isotope": "45Sc", "quadrupole_coupling_size_MHz": 7.97, "highest_NQR_line_MHz": 1.71}, "Ac": {"Vzz_1e21_V_per_m2": -22.1, "asymmetry": 0.01}, "Ir": {"Vzz_1e21_V_per_m2": -0.42, "asymmetry": 0.86, "Vzz_axis": "at 48° to its shortest bond (to O)", "isotope": "191Ir", "quadrupole_coupling_size_MHz": 8.34, "highest_NQR_line_MHz": 4.66}, "O": {"Vzz_1e21_V_per_m2": 7.51, "asymmetry": 0.24, "isotope": "17O", "quadrupole_coupling_size_MHz": 4.65, "highest_NQR_line_MHz": 1.38}}}, "structure": {"cell": {"a": 5.318, "c": 5.347}, "sites": [["Sc", "1a", 0, 0, 0], ["Ac", "1d", "1/3", "2/3", 0.5], ["Ir", "1e", "2/3", "1/3", 0], ["O", "6l", 0.3565, 0.0488, 0.794]], "relaxed_in": "r²SCAN", "starting_structure": "a calculated one from the Alexandria database"}, "ground_state": {"method": "r²SCAN", "program": "dft", "energy_above_hull_meV_per_atom": 9, "magnetic_order": "antiferromagnetic"}, "notes_on_the_results": {"notes": ["By Löwdin's projections in the DFT code, Ir's d orbitals hold 6.52 electrons, and dxy + dx²−y² − (dxz + dyz)/2 − dz² is 0.00, with z along the axis of Vzz. These counts move charge from anions to cations, so they compare only between sites with like neighbours, and to about 0.03 electron. A positive imbalance makes Vzz more positive, but uneven p orbitals, which aren't counted, often outweigh it.", "The gradient at Ir is less sure than the known error says.", "Where the asymmetry is near 1, Vzz's sign and axis say little.", "The remaining notes are on the crystal's structure and ground state.", "Without a U, the gap in r²SCAN of a compound with moments on an open d shell can be several times too narrow."]}, "run_times": {"this_property": ["r²SCAN single point with electric field gradients (18 atoms, 192 k-points, spin-polarised): 3.8 min on 4 vCPUs (Intel Xeon).", "r²SCAN single point (18 atoms, 192 k-points, spin-polarised): 2.6 min on 16 vCPUs (Intel Xeon).", "Together these used 57 vCPU-minutes."]}}